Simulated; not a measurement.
{"formula": "Mn3Cr2Nb(PO4)6", "space_group": "P1", "property": "orbital make-up of the electronic states", "method": {"name": "r²SCAN+U (U = 1.7 eV on Mn and 1 eV on Cr), with Löwdin's projections of the states", "program": "our DFT code", "known_error": "In our tests on eleven compounds of Cr to Ni, VASP's U, which acts on other orbitals than our DFT code's, gave the d states 1 to 9 points more of the valence edge, in one made the lowest empty state another band's, and moved the d states' centre up by up to 0.4 eV and the anion's p down by up to 0.6 in the five where those were compared, while another choice of orbitals often changes a share by 10 to 60% of itself."}, "notes": ["Our DFT code projects the states on free atoms' orbitals, made orthogonal by Löwdin's method, and our own script averages over energy, so counts and shares are approximate.", "A shell's centre is the mean energy of the middle 80% of its filled states, over all its element's atoms, and its marks are the means around their 10% and 90% points. Its count includes its share of the bonds, so a formally empty shell has one too.", "What a shell has below the lowest energy that is counted, as in the 2s bands of N, O and F, is left out, so its count can be short.", "Energies are from the valence-band top, and states are counted down to −12 eV. A shell may have gaps between its marks, so its centre is a mean and needn't be a level. Weight in a distant band can pull a mark far out, and the centre too.", "The U lowers the filled states of the shell that it acts on and raises the empty ones, so these figures depend on its size.", "The shares of the highest filled and the lowest empty state are means over any states that are degenerate with them. Those within 0.3 eV can differ, since a flatter band nearby can outweigh that state.", "The rest of the states lies in shells that aren't named, such as most elements' outer s, or in no orbital, as between the atoms. Most metals' empty p shells aren't projected on, so their neighbours' counts and shares take in part of that weight.", "The remaining notes are on the crystal's structure and ground state.", "In our tests on oxides, the gap in r²SCAN with a U missed measured ones by 0.5 eV on average, and was about as often too wide as too narrow.", "r²SCAN+U can choose the wrong magnetic order, or give one to a crystal that really has none.", "With a U, an order of the d orbitals can distort a crystal far more than it really does."], "caution": "The crystal's structure or ground state is in some doubt; see the notes after the results.", "structure": {"cell": {"a": 8.312, "b": 8.347, "c": 8.409, "alpha": 62.37, "beta": 62.79, "gamma": 62.67}, "sites": [["Mn", "1a", 0, 0, 0], ["Mn", "1a", 0.1993, 0.2015, 0.2032], ["Mn", "1a", 0.6936, 0.7077, 0.7052], ["Cr", "1a", 0.343, 0.3502, 0.3512], ["Cr", "1a", 0.8459, 0.8509, 0.85], ["Nb", "1a", 0.498, 0.4987, 0.5005], ["P", "1a", 0.0925, 0.8006, 0.4045], ["P", "1a", 0.2894, 0.6, 0.9167], ["P", "1a", 0.4003, 0.0986, 0.7947], ["P", "1a", 0.5984, 0.9159, 0.2928], ["P", "1a", 0.7971, 0.4035, 0.1019], ["P", "1a", 0.9111, 0.2971, 0.6097], ["O", "1a", 0.0242, 0.8171, 0.2602], ["O", "1a", 0.0932, 0.7424, 0.9079], ["O", "1a", 0.1082, 0.2804, 0.4565], ["O", "1a", 0.1789, 0.9544, 0.3418], ["O", "1a", 0.2541, 0.5942, 0.4281], ["O", "1a", 0.2584, 0.0265, 0.809], ["O", "1a", 0.2654, 0.4389, 0.1127], ["O", "1a", 0.3379, 0.1888, 0.9401], ["O", "1a", 0.3676, 0.525, 0.7445], ["O", "1a", 0.4246, 0.2592, 0.5867], ["O", "1a", 0.4361, 0.1121, 0.2739], ["O", "1a", 0.4394, 0.6642, 0.8967], ["O", "1a", 0.5174, 0.747, 0.3666], ["O", "1a", 0.5897, 0.4293, 0.2597], ["O", "1a", 0.6038, 0.9561, 0.786], ["O", "1a", 0.6646, 0.887, 0.4439], ["O", "1a", 0.7386, 0.9097, 0.0976], ["O", "1a", 0.7444, 0.3708, 0.5233], ["O", "1a", 0.7883, 0.605, 0.9577], ["O", "1a", 0.8157, 0.2547, 0.0383], ["O", "1a", 0.8693, 0.4466, 0.6844], ["O", "1a", 0.9027, 0.0988, 0.7467], ["O", "1a", 0.9475, 0.344, 0.1908], ["O", "1a", 0.9524, 0.7907, 0.6055]], "relaxed_in": "r²SCAN+U (U = 1.7 eV on Mn and 1 eV on Cr)", "starting_structure": "a calculated one from the Materials Project"}, "values": {"filled_shells": {"Mn 3d": {"electrons_per_atom": 5.1, "centre_eV": -2.64, "lower_mark_eV": -6.1, "upper_mark_eV": -0.2}, "Cr 3d": {"electrons_per_atom": 4.0, "centre_eV": -3.92, "lower_mark_eV": -7.2, "upper_mark_eV": -1.9}, "Nb 4d": {"electrons_per_atom": 2.5, "centre_eV": -6.54, "lower_mark_eV": -10.1, "upper_mark_eV": -3.0}, "P 3p": {"electrons_per_atom": 1.1, "centre_eV": -6.62, "lower_mark_eV": -8.6, "upper_mark_eV": -3.4}, "O 2p": {"electrons_per_atom": 5.0, "centre_eV": -4.52, "lower_mark_eV": -8.2, "upper_mark_eV": -1.9}}, "shares_within_0.3_eV_of_the_valence_band_top_percent": {"Mn 3d": 59, "O 2p": 33, "P 3p": 2, "Cr 3d": 1, "the rest": 5}, "shares_within_0.3_eV_of_the_conduction_band_bottom_percent": {"Mn 3d": 40, "O 2p": 28, "Cr 3d": 22, "P 3p": 1, "Nb 4d": 1, "the rest": 8}, "shares_of_the_highest_filled_state_percent": {"Mn 3d": 57, "O 2p": 37, "P 3p": 1, "the rest": 5}, "shares_of_the_lowest_empty_state_percent": {"Mn 3d": 49, "O 2p": 28, "Cr 3d": 13, "P 3p": 1, "the rest": 9}}, "ground_state": {"method": "r²SCAN+U", "program": "our DFT code", "energy_above_hull_meV_per_atom": 109, "magnetic_order": "antiferromagnetic"}, "notes_on_the_results": {"notes": ["The remaining notes are on the crystal's structure and ground state.", "The crystal's relaxation began in space group R3 with 36 atoms in the primitive cell, and didn't keep that symmetry.", "The electrons with a U may settle in several states, and this is the lowest that a search found in this cell."]}, "run_times": {"this_property": ["Our DFT code, r²SCAN+U single point with density of states (72 atoms, 48 k-points, 245-point k-mesh for the density of states, spin-polarised): 41 min on 16 vCPUs (AMD EPYC)."]}}